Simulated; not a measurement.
{"formula": "Zr3PtGa3", "space_group": "C2/m", "property": "optical response and colour of a metal", "method": {"name": "r²SCAN", "program": "dft", "known_error": "In our tests on 21 metals, its reflectance near 633 nm missed the measured one by 4 percentage points in the median, but by 19 to 28 in copper, TiN and AuAl₂, and in an earlier test by 38 in VN."}, "notes": ["The spectrum is that of independent particles, without local fields or spin–orbit coupling. The free electrons' damping isn't calculated, but taken as 0.1 eV. The transitions between bands are smeared by 0.1 eV, and their lifetimes, which would smooth peaks and dips, are left out.", "A reflectance is a flat surface's at normal incidence, and the colour is that of its mirror reflection in daylight. They and ε are means over polarisations. The film is free-standing and has that mean ε, and the sunlight is AM1.5G. The sphere is far smaller than the wavelength, and a value for a range is a mean over photon energy.", "The lowest plasmon is taken as the first energy at which ε₁ rises through zero with an ε₂ under 2, or under 5 if that zero is sharp. The strongest peak of energy loss can lie far higher. Over 8 eV ε₁ often grazes zero, so the plasmon can be many eV wide, and another zero could have counted. Its energy hasn't been tested against measurement."], "values": {"unscreened_plasma_energy_of_free_electrons_eV": 2.74, "least_unscreened_plasma_energy_over_polarisations_eV": 2.26, "polarisation_of_plasmon_and_onset": "in the direction in which the crystal conducts best", "lowest_plasmon_eV": 15.77, "interband_onset_eV": null, "reflectance_percent": {"450 nm": 44, "550 nm": 48, "633 nm": 51, "650 nm": 51}, "permittivity_at_633_nm": {"ε1": 0.95, "ε2": 19}, "interband_ε2": {"0.5 eV": 77, "0.75 eV": 51, "1 eV": 34, "1.25 eV": 24, "1.5 eV": 19, "2 eV": 18, "3 eV": 13, "5 eV": 10}, "colour_CIELAB": {"L*": 75, "a*": 1, "b*": 5, "C*": 5}, "sunlight_absorbed_by_an_opaque_piece_percent": 46, "daylight_through_a_10_nm_film_percent": 28, "width_of_hyperbolic_range_eV": 0.0, "absorption_of_a_small_sphere_in_water_um2_per_um3": {"400 to 700 nm": 16, "700 to 1350 nm": 6.3}, "mean_interband_ε2_from_800_to_2500_nm": 38}, "structure": {"cell": {"a": 10.222, "b": 4.028, "c": 13.357, "beta": 108.81}, "sites": [["Zr", "4i", 0.0179, 0, 0.3744], ["Zr", "4i", 0.1091, 0, 0.9256], ["Zr", "4i", 0.2328, 0, 0.228], ["Pt", "4i", 0.2668, 0, 0.6176], ["Ga", "4i", 0.3701, 0, 0.462], ["Ga", "4i", 0.3864, 0, 0.9257], ["Ga", "4i", 0.4898, 0, 0.7753]], "relaxed_in": "r²SCAN", "starting_structure": "a calculated one from the Alexandria database"}, "ground_state": {"method": "r²SCAN", "program": "dft", "energy_above_hull_meV_per_atom": 42, "magnetic_order": "none"}, "notes_on_the_results": {"notes": ["The free electrons' plasma energy is 2.74 eV (3.0 at 13° from a, 2.9 along b and 2.3 at 32° from c). The plasmon is given for light polarised in the direction in which the crystal conducts best. That polarisation's ε₁ first rises through zero at 1.63 eV, but with an ε₂ of 15 that is too damped to count as a plasmon. The lowest zero that is sharp, or has little loss, is the plasmon at 15.77 eV.", "For light polarised in the direction in which the crystal conducts best, the ε₂ of the transitions between bands is already over 1 at 0.3 eV, the lowest energy that is looked at, so no onset is given. A clear window, in which it stays under 1 just above the plasmon, is looked for only where the plasmon lies under 5 eV.", "At 633 nm, depending on the polarisation, the reflectance runs from 46 to 54%, a contrast of 8 points.", "The absorption of a small sphere of it in water has no strong, clear peak between 0.5 and 5 eV, but rises to 41 μm² per μm³ by 5 eV. The sphere's plasmon needs ε₁ near −3.5 and a small ε₂.", "From 5.03 eV to 6.26 eV, ε₁ is negative for one polarisation and positive for another, and that is the widest of several such stretches. But to count as hyperbolic it has to be larger in size than ε₂ in both, and no such range is 0.05 eV wide. Within that stretch it comes nearest at 5.87 eV, where ε is −0.99 + 11i at 40° from c and 0.93 + 11i at 22° from a."]}, "run_times": {"this_property": ["r²SCAN single point with independent-particle optics (14 atoms, 288 k-points, 144-point k-mesh for the optics, 210 bands, k·p interpolation between the k-points): 39 s on 16 vCPUs (AMD EPYC)."]}}